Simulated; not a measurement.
{"formula": "Ba6MgIn", "space_group": "I4/mmm", "property": "Bader charges", "method": {"name": "r²SCAN, with Bader's analysis of the density", "program": "our DFT code", "known_error": "In our tests on over 100 crystals, our DFT code's and VASP's mean charges of an element differed by 0.01 e in the median, and by about 0.3 e at most, in perchlorates, where our DFT code's match a calculation with all the electrons."}, "notes": ["Sites are numbered by element in the order of the structure's list, and are given only where an element's atoms differ by 0.05 e or more.", "A Bader charge is not an oxidation state: in a salt it's usually smaller, and in an alloy it also counts how the atoms share the space.", "Our own script averages the atoms' charges, and gives any maximum of the density on a bond between two like atoms of a non-metal or metalloid to those atoms.", "Electrons between the atoms, as in an electride, count as an atom's unless the density has a maximum there."], "caution": "The crystal's structure or ground state is in some doubt; see the notes after the results.", "values": {"mean_charges_e": {"Ba": 0.52, "Mg": -1.06, "In": -1.87}, "charges_of_unlike_sites_e": {"Ba1": -0.05, "Ba2": 0.8}, "mean_basin_volumes_Å3": {"Ba": 52.6, "Mg": 50.2, "In": 60.3}, "electrons_outside_the_atoms_per_formula_unit": 0.17}, "structure": {"cell": {"a": 6.052, "c": 23.531}, "sites": [["Ba", "4e", 0, 0, 0.2497], ["Ba", "8g", 0, 0.5, 0.0906], ["Mg", "2a", 0, 0, 0], ["In", "2b", 0, 0, 0.5]], "relaxed_in": "r²SCAN", "starting_structure": "a calculated one from the Alexandria database"}, "ground_state": {"method": "r²SCAN", "program": "our DFT code", "energy_above_hull_meV_per_atom": 15, "magnetic_order": "antiferromagnetic"}, "notes_on_the_results": {"notes": ["The density has maxima away from the nuclei, whose 0.17 electrons per formula unit belong to no atom.", "The remaining notes are on the crystal's structure and ground state.", "DFT often gives a metal weak moments that the real one lacks, so this one's may not be real."]}, "run_times": {"this_property": ["Our DFT code, r²SCAN single point with Bader charges (16 atoms, 128 k-points, spin-polarised): 16 min on 16 vCPUs (AMD EPYC)."]}}